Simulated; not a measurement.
{"formula": "La6CoIrAu2", "space_group": "P2_1/c", "property": "Mössbauer parameters", "of": {"nucleus": "193Ir"}, "method": {"name": "r²SCAN", "program": "dft", "known_error": "These runs use's own PAW data, which differ from the ground state's."}, "notes": ["Spin–orbit coupling is left out, which can move the gradients at and beside Ir and Au. In our tests it moved some heavy elements' by next to nothing, and Bi's in Bi₂Se₃ by over half.", "The remaining notes are on the crystal's structure and ground state.", "r²SCAN puts the magnetic metals Cr, Fe and Co too low in energy beside many of their compounds, so one that has been made can seem unstable, most of all where that element is among its competing phases."], "structure": {"cell": {"a": 7.136, "b": 7.762, "c": 12.814, "beta": 122.41}, "sites": [["La", "4e", 0.1147, 0.1915, 0.4342], ["La", "4e", 0.2422, 0.6783, 0.4347], ["La", "4e", 0.3851, 0.0327, 0.2496], ["Co", "2a", 0, 0, 0], ["Ir", "2d", 0.5, 0, 0.5], ["Au", "4e", 0.1966, 0.1023, 0.7433]], "relaxed_in": "r²SCAN", "starting_structure": "a calculated one from the Alexandria database"}, "values": {"sites": {"Ir": {"isomer_shift_mm_per_s": 3.85, "quadrupole_splitting_mm_per_s": -1.92, "Vzz_1e21_V_per_m2": -11.6, "asymmetry": 0.66, "Vzz_axis": "towards a neighbouring La"}}}, "ground_state": {"method": "r²SCAN", "program": "dft", "energy_above_hull_meV_per_atom": 65, "magnetic_order": "none"}, "notes_on_the_results": {"notes": ["The parameters are for atoms at rest. Velocities are for the γ ray of 73 keV. The splitting has the sign of eQVzz, for the ground level's tabulated quadrupole moment Q of +751 mb (Stone, IAEA, INDC(NDS)-0833, 2021).", "By Löwdin's projections in the DFT code, Ir's d orbitals hold 8.10 electrons, and dxy + dx²−y² − (dxz + dyz)/2 − dz² is −0.02, with z along the axis of Vzz. These counts move charge from anions to cations, so they compare only between sites with like neighbours, and to about 0.03 electron. A positive imbalance makes Vzz more positive, but uneven p orbitals, which aren't counted, often outweigh it.", "The isomer shift is against Ir metal, from the density at the nucleus by a straight line that is fitted to the measured shifts of 7 sites. So few sites make the known error itself unsure, and five of them are complex ions, which we calculated in salts of our own choice."]}, "run_times": {"this_property": ["r²SCAN single point with electric field gradients (20 atoms, 336 k-points): 2.4 min on 16 vCPUs (Intel Xeon).", "r²SCAN single point with electric field gradients on a coarser k-mesh as a check (20 atoms, 168 k-points): 3.0 min on 4 vCPUs (Intel Xeon).", "r²SCAN single point (20 atoms, 168 k-points): 44 s on 16 vCPUs (AMD EPYC).", "Together these used 62 vCPU-minutes."]}}